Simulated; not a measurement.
{"formula": "PtS", "space_group": "P4_2/mmc", "property": "the gap and the moments in a hybrid functional", "method": {"name": "a hybrid functional, starting from the crystal as relaxed in r²SCAN", "program": "dft", "settings": {"hybrid": "PBE0"}, "run_in": "PBE0", "as_run": ["The DFT code calculated the crystal as relaxed in r²SCAN, with no atom moved, in PBE0, which has 25% exact exchange at every range, with the rest of exchange and correlation from PBE."], "in_general": "Bands and any moments are made self-consistent in the hybrid from the ground state's magnetic order, with atoms held and without spin–orbit coupling. The less a crystal screens, the more exact exchange it needs. In our tests against 125 nonmagnetic solids' measured gaps, HSE06 was mostly nearer where PBE0 gave under 5 eV, which averaged 0.5 too wide. PBE0 was nearer above. Beyond 6.5 eV both fell short. The DFT code gives the levels and the moments, and our own scripts find the band edges among them."}, "notes": ["The DFT code calculated the crystal as relaxed in r²SCAN, with no atom moved, in PBE0, which has 25% exact exchange at every range, with the rest of exchange and correlation from PBE."], "structure": {"cell": {"a": 3.495, "c": 6.112}, "sites": [["Pt", "2c", 0, 0.5, 0], ["S", "2e", 0, 0, 0.25]], "relaxed_in": "r²SCAN", "starting_structure": "a measured one from the Crystallography Open Database"}, "values": {"band_gap_by_PBE0_in_eV": 2.33}, "notes_on_the_results": {"notes": ["Band gap (PBE0): 2.33 eV, indirect, from M to a point near k = (0.26, 0, 0.5). The least direct gap is 2.48 eV, at M. r²SCAN's own gap is 0.79 eV, and direct. Here k is in the reciprocal axes of the conventional cell."]}, "run_times": {"this_calculation": ["PBE0 single point (4 atoms, 216 k-points): 8 s on 16 vCPUs (AMD EPYC).", "PBE0 single point with band energies (4 atoms, 216 k-points, bands at 3 k-points): 12 s on 16 vCPUs (AMD EPYC).", "Together these used 5.3 vCPU-minutes."]}}